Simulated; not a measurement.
{"formula": "SrPt2Si2", "space_group": "P4/nmm", "property": "orbital make-up of the electronic states", "method": {"name": "r²SCAN, with Löwdin's projections of the states", "program": "our DFT code", "known_error": "In our tests on 61 crystals, our DFT code and VASP agreed within 0.05 eV on a centre and 1 point on a share nine times in ten, but another choice of orbitals often changes a share by 10 to 60% of itself, and typically moves a centre by 0.1 eV, or by 0.3 for an early metal's d and 0.7 for a metal's p."}, "notes": ["Our DFT code projects the states on free atoms' orbitals, made orthogonal by Löwdin's method, and our own script averages over energy, so counts and shares are approximate.", "A shell's centre is the mean energy of the middle 80% of its filled states, over all its element's atoms, and its marks are the means around their 10% and 90% points. Its count includes its share of the bonds, so a formally empty shell has one too.", "Energies are from the Fermi level, and states are counted down to −12 eV, or −17 for Si 3p. A shell may have gaps between its marks, so its centre is a mean and needn't be a level. Weight in a distant band can pull a mark far out, and the centre too.", "Densities of states are of both spins, and are converged to about 5%, except beside narrow peaks and in dips. Those at the Fermi level are averaged over about 0.1 eV, so beside a steep edge they take in its tail.", "The rest of the states lies in shells that aren't named, such as most elements' outer s, or in no orbital, as between the atoms. Most metals' empty p shells aren't projected on, so their neighbours' counts and shares take in part of that weight.", "The empty d shell of Sr is projected on for the shares, and not for the counts.", "The d shell of Sr is wide enough to take in part of the neighbours' states, so its weight at the Fermi level can be too high.", "These states are calculated without spin–orbit coupling, which would split Pt 5d."], "caution": "The crystal's structure or ground state is in some doubt; see the notes after the results.", "values": {"filled_shells": {"Pt 5d": {"electrons_per_atom": 9.0, "centre_eV": -4.14, "lower_mark_eV": -6.1, "upper_mark_eV": -2.1}, "Si 3p": {"electrons_per_atom": 3.0, "centre_eV": -3.8, "lower_mark_eV": -6.8, "upper_mark_eV": -0.5}}, "states_at_the_fermi_level_per_eV_per_atom": 0.41, "mean_states_per_eV_per_atom_in_ranges_from_the_fermi_level": {"−1.5 to 0 eV": 0.46, "−0.3 to 0 eV": 0.52, "0 to 0.3 eV": 0.37, "0 to 1.5 eV": 0.36}, "shares_at_the_fermi_level_percent": {"Si 3p": 38, "Pt 5d": 29, "Sr 4d": 19, "the rest": 14}, "states_at_the_fermi_level_per_eV_per_atom_of_its_element": {"Sr 4d": 0.4, "Pt 5d": 0.29, "Si 3p": 0.39}}, "structure": {"origin_choice": 2, "cell": {"a": 4.297, "c": 9.926}, "sites": [["Sr", "2c", 0.25, 0.25, 0.2548], ["Pt", "2a", 0.75, 0.25, 0], ["Pt", "2c", 0.25, 0.25, 0.622], ["Si", "2b", 0.75, 0.25, 0.5], ["Si", "2c", 0.25, 0.25, 0.8736]], "relaxed_in": "r²SCAN", "starting_structure": "a calculated one from the Open Quantum Materials Database"}, "ground_state": {"method": "r²SCAN", "program": "our DFT code", "energy_above_hull_meV_per_atom": 29, "magnetic_order": "none"}, "notes_on_the_results": {"notes": ["Within 1.5 eV of the Fermi level the density of states, per eV and atom and averaged over about 0.1 eV, is highest (0.67) at −0.55 eV. It stays above half of that from −2.03 to +1.13 eV, which reaches beyond those 1.5 eV. Within 1.5 eV of the Fermi level it is lowest (0.30) at +1.25 eV.", "The remaining notes are on the crystal's structure and ground state.", "The crystal lies 29 meV per atom above another structure of this formula, one from our own calculations in space group C2/c."]}, "run_times": {"this_property": ["Our DFT code, r²SCAN single point with density of states, 2 runs (10 atoms, 256 k-points, 1,575-point k-mesh for the density of states): 17 to 18 s each on 16 vCPUs (AMD EPYC).", "Of these, the runs added for the analysis of the shells (methods run: r²SCAN) used 4.5 vCPU-minutes.", "Of these, the runs added for the analysis of the Fermi level (methods run: r²SCAN) used 4.8 vCPU-minutes.", "A calculation may also rest on runs that weren't added for it."]}}